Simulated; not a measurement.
{"formula": "Sr4BiO6", "space_group": "R-3c", "property": "Bader charges", "method": {"name": "r²SCAN, with Bader's analysis of the density", "program": "our DFT code", "known_error": "In our tests on over 100 crystals, our DFT code's and VASP's mean charges of an element differed by 0.01 e in the median, and by about 0.3 e at most, in perchlorates, where our DFT code's match a calculation with all the electrons."}, "notes": ["Sites are numbered by element in the order of the structure's list, and are given only where an element's atoms differ by 0.05 e or more.", "A Bader charge is not an oxidation state: in a salt it's usually smaller, and in an alloy it also counts how the atoms share the space.", "Our own script averages the atoms' charges, and gives any maximum of the density on a bond between two like atoms of a non-metal or metalloid to those atoms.", "Electrons between the atoms, as in an electride, count as an atom's unless the density has a maximum there.", "The values leave out spin–orbit coupling.", "The remaining notes are on the crystal's structure and ground state.", "Without a U, r²SCAN can turn an insulating oxide or halide with moments into a metal.", "r²SCAN can give a metal moments that are too large, or that the real one lacks, and can choose the wrong order."], "caution": "The crystal's structure or ground state is in some doubt; see the notes after the results.", "values": {"mean_charges_e": {"Sr": 1.58, "Bi": 1.99, "O": -1.38}, "charges_of_unlike_sites_e": {"Sr1": 1.53, "Sr2": 1.6}, "mean_basin_volumes_Å3": {"Sr": 17.4, "Bi": 14.5, "O": 16.3}}, "structure": {"cell": {"a": 10.137, "c": 12.242}, "sites": [["Sr", "6a", 0, 0, 0.25], ["Sr", "18e", 0.3562, 0, 0.25], ["Bi", "6b", 0, 0, 0], ["O", "36f", 0.0323, 0.1936, 0.3924]], "relaxed_in": "r²SCAN", "starting_structure": "a calculated one from the Alexandria database"}, "ground_state": {"method": "r²SCAN", "program": "our DFT code", "energy_above_hull_meV_per_atom": 93, "magnetic_order": "ferromagnetic", "kind_of_order_is_decided_in_this_method": false}, "notes_on_the_results": {"notes": ["The remaining notes are on the crystal's structure and ground state.", "The ground state's Fermi level lies about 0.9 eV above a gap of about 1.1 eV, with 2 electrons between them for every 22 atoms, and about 0.7 eV below a gap of about 1.9 eV, with 2 holes between them for every 22 atoms.", "By the formula's charges, its Bi has a partly filled s shell, so in the real crystal those ions may split into two valences, and have no moments. In our tests the lowest forms of BaBiO₃, SrBiO₃ and BiO₂ had two Bi sites and no moments."]}, "run_times": {"this_property": ["Our DFT code, r²SCAN single point with Bader charges (22 atoms, 256 k-points, spin-polarised): 44 s on 16 vCPUs (AMD EPYC)."]}}